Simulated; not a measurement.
{"material": "amorphous SiO₂/largely crystalline HfO₂ with an oxide layer of 50% Ba and 50% V", "family": "dipole layers between amorphous silica and largely crystalline hafnia", "design": {"dopant": "Ba", "codopant": "V", "share": 50}, "added_cations_1e14_per_cm2": {"Ba": 3.63, "V": 3.63}, "method": "Learned potentials made this structure. NEP89 quenched the two films, and PET-MAD relaxed them, and then, with every mass set to 25 u, melted the middle of the stack at 5000 K, held it at 3200 K for 4.5 ps, cooled it to 1400 K in 9 ps and then to 100 K, and relaxed it. r²SCAN at 500 eV (PAW, Γ point, dipole correction) then relaxed it for up to 12 steps, towards 0.12 eV/Å. Atoms tagged 0 stayed where the potentials put them, and those tagged 2 moved as one body. The undoped stacks' and crystalline oxides' values were calculated beforehand in the DFT code, with the same PAW files. A threshold shift is the vacuum step of a blank, which is the same stack with a layer of HfO₂, less this stack's.", "check_against_measurements": "This method missed its check: for six elements, differences between mean shifts were 0.32 V off, where 0.25 was allowed and predicting no change gives 0.44. That supports a large change's direction, and not its size. The other quantities are unchecked. No measured shift was compared for Ba. No measured shift was compared for V.", "limits": "There is no silicon channel, gate metal or fixed charge, and the layer was put at the interface by hand. The potentials have no explicit long-range electrostatics. PET-MAD's energies favour large dipoles more than r²SCAN's do, so it probably exaggerates differences between layers. The slab's free faces can set its gap. The melt's height is fixed by an assumed volume for each oxide, which the added thickness mostly repeats.", "note": "This is one small glass. Its step scatters from glass to glass by 0.6 to 1.2 V, depending on the layer, so only the mean of many is a prediction. A state's shares are as the DFT code divides it among the atoms, and another division would give other shares.", "zero_of_the_shifts": "The blank only adds HfO₂ to HfO₂, which should shift nothing, yet its vacuum step lies 0.26 ± 0.05 V from that of the stack with no layer, for an unknown cause. So the zero of these shifts is unsure by about that much, and those from the blank were mostly more negative than the measured ones.", "threshold_shift_of_all_cells_V": {"mean": -0.621, "standard_error": 0.083, "cells": 127, "mean_from_the_stack_with_no_layer": -0.362}, "r2SCAN": {"vacuum_step_hafnia_less_silica_eV": -0.445, "slab_gap_eV": 2.284, "highest_filled_state_shares": {"Si": 0.03, "O": 0.94, "Hf": 0.0, "Ba": 0.01, "V": 0.01}, "lowest_empty_state_shares": {"Si": 0.01, "O": 0.26, "Hf": 0.0, "Ba": 0.01, "V": 0.72}, "threshold_shift_V": -1.182, "largest_force_left_eV_per_angstrom": 0.856, "dopants": {"Ba": {"effective_coordination_number": 6.06, "oxygen_bond_angstrom": 2.734, "share_of_its_oxygens_on_Si": 0.39, "share_of_its_oxygens_on_Hf": 0.3}, "V": {"effective_coordination_number": 3.72, "oxygen_bond_angstrom": 1.71, "share_of_its_oxygens_on_Si": 0.13, "share_of_its_oxygens_on_Hf": 0.4}}, "Si_O_Si_bridges": 45, "oxygens_on_one_Si": 6, "O_O_bonds": 0}, "structure_from_the_learned_potentials": {"cell_angstrom": [10.5, 10.5, 30.0], "elements": "Si Si O O Si O O Si O Si Si Si O O O O Si Si O O O O Si O O O O O Si O Si O O O O O Si O Si O Si O O O O O O O O O Si O Si Si Si Si O Si O O O O O Si Si O O O O O O Si O O O O O O Hf O O O O O Hf O O Hf O Hf O O Hf O O O Hf Hf O Hf Hf O O Hf O O O O Hf Hf O Hf Hf Hf O O O O Hf O O O O O O O Hf O Hf Hf O O Hf O O O O Hf Hf Hf O Hf O O O O O Ba O Ba O O Ba O O O Ba O V O V O O V O V", "tags": "1001111011100101110100101010010110101001110001111110100011100001001110101122122121122222211111211212222112122221212111122211111121222121212111221111111111111111111111", "positions_angstrom": [[7.027, 5.068, 13.407], [10.06, 7.42, 6.37], [2.42, 7.739, 7.508], [3.707, 8.164, 9.837], [0.789, 10.358, 13.926], [0.615, 3.474, 9.519], [6.255, 5.758, 10.057], [6.4, 3.985, 6.916], [5.941, 10.466, 10.906], [2.414, 1.561, 11.954], [8.276, 2.284, 11.37], [7.18, 6.887, 6.064], [9.618, 8.591, 7.422], [4.008, 1.342, 12.024], [2.889, 2.609, 8.432], [0.637, 9.314, 9.873], [0.529, 3.592, 11.127], [7.507, 4.784, 9.642], [6.654, 5.325, 5.974], [0.239, 5.108, 11.652], [2.307, 5.9, 5.713], [6.117, 7.909, 5.333], [5.046, 5.315, 11.044], [0.992, 3.598, 6.907], [4.173, 4.295, 10.104], [8.722, 7.001, 5.504], [9.791, 7.559, 11.384], [6.251, 1.048, 8.48], [8.091, 9.01, 7.787], [6.657, 6.13, 14.581], [3.432, 8.661, 8.359], [1.934, 0.835, 10.612], [1.701, 1.072, 13.28], [0.709, 1.144, 8.354], [7.499, 3.555, 10.701], [4.889, 4.062, 7.486], [9.393, 6.008, 11.395], [2.571, 5.163, 8.187], [4.986, 8.916, 5.958], [1.877, 7.896, 11.726], [1.496, 0.063, 9.272], [0.059, 9.683, 12.536], [0.806, 8.001, 5.466], [0.138, 6.085, 7.131], [6.625, 2.439, 6.335], [7.525, 1.65, 12.622], [8.259, 1.167, 10.205], [8.241, 5.751, 12.514], [9.822, 2.673, 11.689], [8.859, 5.621, 9.913], [3.451, 7.944, 11.4], [2.778, 10.134, 8.351], [0.481, 8.656, 11.373], [1.266, 2.675, 8.241], [3.678, 4.028, 8.553], [6.469, 0.862, 6.855], [4.072, 6.468, 11.676], [4.984, 0.044, 12.219], [5.699, 4.774, 12.444], [7.447, 4.266, 8.116], [7.717, 10.283, 6.799], [4.834, 8.659, 7.564], [3.55, 8.438, 5.272], [6.991, 0.292, 9.734], [1.484, 5.181, 6.961], [7.299, 7.582, 7.549], [1.96, 3.152, 11.817], [7.704, 9.407, 9.286], [10.012, 0.43, 14.717], [5.354, 0.035, 5.931], [4.166, 9.116, 12.25], [2.321, 7.546, 5.894], [2.504, 7.867, 21.024], [10.206, 4.436, 20.484], [3.643, 4.404, 24.677], [6.088, 7.898, 24.725], [7.8, 0.866, 21.123], [6.408, 6.147, 22.913], [7.525, 0.899, 23.193], [10.323, 1.082, 20.615], [3.687, 6.143, 22.717], [7.133, 1.373, 15.517], [2.63, 9.583, 19.031], [8.942, 9.646, 22.716], [7.526, 4.398, 23.199], [8.896, 7.899, 24.674], [3.642, 0.899, 24.668], [2.277, 7.896, 23.195], [6.084, 0.894, 24.718], [9.105, 6.122, 20.511], [2.549, 0.799, 21.076], [0.123, 9.585, 19.122], [9.199, 9.636, 20.607], [8.894, 7.246, 16.254], [8.89, 0.901, 24.669], [5.053, 0.973, 20.907], [1.243, 7.92, 19.319], [10.19, 6.146, 24.302], [10.302, 7.784, 20.801], [2.277, 4.398, 23.199], [4.942, 9.644, 24.297], [6.407, 2.649, 22.911], [1.162, 9.647, 22.915], [6.755, 4.206, 19.016], [1.179, 7.865, 17.142], [6.087, 4.394, 24.728], [5.341, 9.855, 19.019], [8.936, 2.652, 22.717], [4.939, 6.145, 24.305], [2.274, 0.898, 23.197], [3.686, 2.654, 22.718], [7.128, 6.237, 16.539], [7.528, 7.896, 23.198], [3.935, 2.759, 20.489], [1.158, 6.146, 22.908], [3.285, 1.196, 16.602], [3.623, 6.431, 15.975], [5.022, 7.76, 20.444], [9.208, 2.783, 20.678], [8.894, 4.404, 24.675], [3.69, 9.644, 22.712], [1.157, 2.647, 22.907], [10.298, 6.424, 18.681], [7.73, 4.474, 17.204], [2.666, 4.392, 21.107], [1.531, 2.874, 15.534], [1.375, 0.742, 19.375], [2.67, 2.362, 19.019], [10.189, 9.646, 24.304], [3.768, 6.074, 20.67], [0.838, 7.894, 24.725], [0.833, 0.898, 24.726], [4.939, 2.647, 24.304], [0.458, 5.406, 16.09], [0.837, 4.394, 24.725], [7.699, 4.357, 20.978], [3.646, 7.897, 24.667], [3.97, 9.666, 20.572], [10.188, 2.647, 24.302], [6.598, 8.161, 19.204], [5.065, 4.621, 20.279], [6.55, 0.94, 19.525], [6.413, 9.645, 22.905], [8.936, 6.149, 22.716], [6.263, 7.889, 17.236], [7.872, 9.776, 19.084], [3.147, 4.061, 17.061], [3.551, 9.167, 16.224], [5.012, 2.748, 14.421], [9.42, 2.732, 15.996], [5.414, 5.372, 17.689], [7.549, 6.264, 19.103], [8.104, 9.479, 14.324], [5.748, 0.187, 13.625], [8.035, 2.503, 19.057], [2.911, 6.412, 18.783], [2.965, 4.478, 14.233], [5.474, 2.575, 18.972], [6.467, 2.036, 14.157], [7.494, 3.681, 14.082], [2.226, 2.364, 16.982], [1.723, 9.31, 14.633], [7.794, 8.005, 21.027], [3.731, 5.591, 17.393], [0.731, 1.636, 17.659], [10.443, 6.711, 16.935]]}, "structure_after_r2SCAN": {"cell_angstrom": [10.5, 10.5, 30.0], "elements": "Si Si O O Si O O Si O Si Si Si O O O O Si Si O O O O Si O O O O O Si O Si O O O O O Si O Si O Si O O O O O O O O O Si O Si Si Si Si O Si O O O O O Si Si O O O O O O Si O O O O O O Hf O O O O O Hf O O Hf O Hf O O Hf O O O Hf Hf O Hf Hf O O Hf O O O O Hf Hf O Hf Hf Hf O O O O Hf O O O O O O O Hf O Hf Hf O O Hf O O O O Hf Hf Hf O Hf O O O O O Ba O Ba O O Ba O O O Ba O V O V O O V O V", "tags": "1001111011100101110100101010010110101001110001111110100011100001001110101122122121122222211111211212222112122221212111122211111121222121212111221111111111111111111111", "positions_angstrom": [[7.103, 5.137, 13.321], [10.06, 7.42, 6.37], [2.42, 7.739, 7.508], [3.726, 8.153, 9.82], [0.926, 10.414, 13.875], [0.596, 3.497, 9.48], [6.294, 5.795, 10.014], [6.4, 3.985, 6.916], [5.995, 10.536, 10.918], [2.446, 1.631, 11.918], [8.325, 2.319, 11.356], [7.18, 6.887, 6.064], [9.618, 8.591, 7.422], [4.028, 1.357, 12.007], [2.889, 2.609, 8.432], [0.666, 9.33, 9.872], [0.573, 3.631, 11.084], [7.549, 4.817, 9.622], [6.654, 5.325, 5.974], [0.322, 5.164, 11.566], [2.307, 5.9, 5.713], [6.117, 7.909, 5.333], [5.091, 5.349, 11.002], [0.992, 3.598, 6.907], [4.212, 4.316, 10.083], [8.722, 7.001, 5.504], [9.837, 7.597, 11.354], [6.251, 1.048, 8.48], [8.091, 9.01, 7.787], [6.857, 6.312, 14.397], [3.432, 8.661, 8.359], [1.973, 0.858, 10.598], [1.638, 1.248, 13.218], [0.709, 1.144, 8.354], [7.555, 3.588, 10.678], [4.889, 4.062, 7.486], [9.467, 6.045, 11.307], [2.571, 5.163, 8.187], [4.986, 8.916, 5.958], [1.922, 7.921, 11.725], [1.511, 0.081, 9.276], [0.118, 9.726, 12.53], [0.806, 8.001, 5.466], [0.138, 6.085, 7.131], [6.625, 2.439, 6.335], [7.592, 1.693, 12.624], [8.301, 1.201, 10.184], [8.339, 5.699, 12.401], [9.872, 2.722, 11.674], [8.906, 5.665, 9.832], [3.492, 7.971, 11.388], [2.778, 10.134, 8.351], [0.527, 8.69, 11.378], [1.266, 2.675, 8.241], [3.678, 4.028, 8.553], [6.469, 0.862, 6.855], [4.098, 6.484, 11.648], [5.022, 0.082, 12.214], [5.758, 4.83, 12.394], [7.447, 4.266, 8.116], [7.717, 10.283, 6.799], [4.834, 8.659, 7.564], [3.55, 8.438, 5.272], [7.026, 0.323, 9.731], [1.484, 5.181, 6.961], [7.299, 7.582, 7.549], [2.033, 3.22, 11.704], [7.712, 9.423, 9.283], [10.209, 0.392, 14.802], [5.354, 0.035, 5.931], [4.251, 9.132, 12.201], [2.321, 7.546, 5.894], [2.974, 8.218, 20.596], [10.678, 4.82, 20.069], [4.124, 4.764, 24.242], [6.569, 8.258, 24.289], [8.277, 1.22, 20.688], [6.889, 6.506, 22.477], [8.006, 1.258, 22.757], [10.815, 1.417, 20.231], [4.168, 6.503, 22.281], [7.112, 1.494, 15.536], [3.118, 9.907, 18.614], [9.423, 10.006, 22.28], [8.007, 4.757, 22.763], [9.377, 8.259, 24.238], [4.123, 1.259, 24.232], [2.758, 8.255, 22.759], [6.564, 1.254, 24.282], [9.571, 6.484, 20.076], [3.009, 1.113, 20.634], [0.606, 9.978, 18.688], [9.678, 10.03, 20.17], [9.332, 7.508, 15.829], [9.371, 1.26, 24.234], [5.524, 1.315, 20.5], [1.697, 8.306, 18.898], [10.671, 6.506, 23.866], [10.762, 8.151, 20.359], [2.758, 4.758, 22.763], [5.422, 10.004, 23.861], [6.888, 3.008, 22.475], [1.643, 10.007, 22.479], [7.2, 4.536, 18.658], [1.622, 8.289, 16.755], [6.568, 4.753, 24.293], [5.804, 10.212, 18.596], [9.416, 3.012, 22.281], [5.42, 6.505, 23.869], [2.754, 1.258, 22.761], [4.167, 3.014, 22.282], [7.57, 6.543, 16.267], [8.009, 8.256, 22.762], [4.415, 3.136, 20.099], [1.639, 6.506, 22.472], [2.957, 1.387, 16.528], [4.0, 6.798, 15.605], [5.488, 8.105, 19.99], [9.737, 3.126, 20.223], [9.375, 4.764, 24.239], [4.171, 10.004, 22.276], [1.638, 3.007, 22.472], [10.759, 6.774, 18.23], [8.135, 4.752, 16.841], [3.135, 4.766, 20.682], [1.561, 3.236, 15.306], [1.887, 1.112, 18.942], [3.139, 2.776, 18.675], [10.67, 10.006, 23.868], [4.227, 6.436, 20.249], [1.319, 8.254, 24.289], [1.314, 1.258, 24.29], [5.42, 3.007, 23.868], [1.041, 5.866, 15.65], [1.318, 4.754, 24.289], [8.187, 4.724, 20.537], [4.127, 8.257, 24.231], [4.44, 10.006, 20.15], [10.669, 3.007, 23.866], [7.072, 8.544, 18.784], [5.539, 4.986, 19.907], [7.0, 1.296, 19.114], [6.894, 10.005, 22.469], [9.417, 6.508, 22.28], [6.756, 8.303, 16.79], [8.353, 10.154, 18.633], [3.471, 4.386, 16.601], [4.005, 9.597, 15.871], [5.016, 2.807, 14.339], [9.512, 2.772, 15.873], [5.801, 5.73, 17.313], [8.002, 6.635, 18.619], [8.163, 9.614, 14.463], [5.754, 0.246, 13.632], [8.485, 2.839, 18.652], [3.339, 6.742, 18.354], [2.952, 4.897, 13.965], [5.924, 2.937, 18.575], [6.48, 2.134, 14.136], [7.5, 3.756, 14.041], [2.31, 2.866, 16.752], [2.065, 9.461, 14.363], [8.255, 8.369, 20.575], [4.122, 5.915, 16.981], [0.872, 2.51, 17.699], [10.928, 7.111, 16.508]]}, "run_times": ["melt and quench of 2 cells with the learned potential PET-MAD, 64 runs (166 atoms): 2,913 to 5,235 s each on 4 vCPUs (AMD EPYC, Intel Xeon).", "r²SCAN relaxation, 128 runs (166 atoms): 122 to 1,188 s each on 16 vCPUs (AMD EPYC, Intel Xeon).", "HSE06 single point, 4 runs (166 atoms): 581 to 1,053 s each on 16 vCPUs (AMD EPYC)."]}